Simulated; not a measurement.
{"molecule": "Ta(NtBu)", "what": "How (tert-butylimido)tantalum ionises, takes up an electron and breaks into ions, in the gas", "formula": "C4H9NTa", "ligands": {"NtBu": "tert-butylimido"}, "about": "Each species is calculated as one molecule in vacuum, in its lowest form found. Molecules are chosen to fill series, and some have never been made.", "series": ["The ions of M(NtBu), in the gas", "The ions of TaX (X doubly bound), in the gas", "The ions of Ta(NtBu)Hₙ, in the gas", "The ions of Ta(NtBu)Fₙ, in the gas", "The ions of Ta(NtBu)Clₙ, in the gas", "The ions of Ta(NtBu)Brₙ, in the gas", "The ions of Ta(NtBu)(NH2)ₙ, in the gas", "The ions of Ta(NtBu)(NMe2)ₙ, in the gas", "The ions of Ta(NtBu)(NEtMe)ₙ, in the gas", "The ions of Ta(NtBu)(NEt2)ₙ, in the gas", "The ions of Ta(NtBu)(OH)ₙ, in the gas", "Ions by the loss of NtBu from M(NtBu), in the gas", "Ions by the loss of X from TaX (X doubly bound), in the gas", "Ions by the loss of NtBu from Ta(NtBu)Hₙ, in the gas", "Ions by the loss of NtBu from Ta(NtBu)Fₙ, in the gas", "Ions by the loss of NtBu from Ta(NtBu)Clₙ, in the gas", "Ions by the loss of NtBu from Ta(NtBu)Brₙ, in the gas", "Ions by the loss of NtBu from Ta(NtBu)(NH2)ₙ, in the gas", "Ions by the loss of NtBu from Ta(NtBu)(NMe2)ₙ, in the gas", "Ions by the loss of NtBu from Ta(NtBu)(NEtMe)ₙ, in the gas", "Ions by the loss of NtBu from Ta(NtBu)(NEt2)ₙ, in the gas", "Ions by the loss of NtBu from Ta(NtBu)(OH)ₙ, in the gas"], "method": {"program": "PySCF 2.15.1, with density fitting. Our own code converges most of its orbitals, by direct minimisation, moves the atoms, and does some of its sums in a faster order.", "structures": "Relaxed in ωB97X-D3(BJ) and def2-TZVP (def2-SVP on C and H past 12 atoms), with core potentials beyond Kr, and with diffuse s and p functions for an anion. Differences of its forces gave the harmonic vibrations. Hirshfeld's charges and spins rest on spherical, spin-restricted Hartree–Fock atoms in their ground configurations, with fractional fillings.", "search": "A neutral's shapes, conformers and spins were searched with the learned potential OrbMol-v2, and then with DFT. Each ion was relaxed in its likely spins, first in def2-SVP, from the neutral's structure, from forms that the potential proposed and, with up to 8 atoms, from stretched and bent ones. It's the lowest form that any start reached, even if its bonds changed. Other isomers weren't searched for, and may lie lower.", "energies": "Differences of single points on those structures, with all electrons and scalar relativity (X2C), in x2c-TZVPPall with diffuse s, p and d functions (on H, x2c-TZVPall with a diffuse s). Each electronic state is the lowest found in ωB97X-D3(BJ), and the other methods start from it. Open shells are unrestricted, and so is a singlet where that was found to lower it. The main method is ωB97M-V, whose VV10 term is added after convergence, and B2GP-PLYP is a double hybrid. Each species has the spin that is lowest in ωB97M-V, unless all three other functionals put another lower. PBE0, and r²SCAN more so, tend to spread a hole or an extra electron too widely, which makes such ions too stable. An anion counts only if it holds its electron, in ωB97M-V and at its own structure, since the energy of one that doesn't depends on the basis.", "CCSD(T)": "On BHandHLYP's determinant of the same state, in x2c-QZVPPall with diffuse s to f functions (on H, x2c-TZVPPall with diffuse s and p). The empty orbitals are cut to the natural ones with fillings over about 10⁻⁴, and MP2 adds the rest. The valence is correlated, with the outer core of groups 1 to 12 and the filled d shell of groups 13 and 14. It isn't extrapolated to a complete basis.", "shared_terms": "Every method's value includes the same spin–orbit shift, from two-component X2C with Boettger's screening, in a split-valence basis, with 30% exact and 70% non-collinear Slater exchange, whose spin part is scaled where a transition metal's spin would otherwise change. In tests that scaling itself lowered a state by up to 0.14 eV (2% of an ionisation energy), and which states had it isn't recorded. The shift can also miss much of a degenerate level's lowering, which matters most in small radicals of heavy metals. Adiabatic values and thresholds are for 0 K, with the same unscaled zero-point energies. Vertical ones have none. An affinity is positive where the anion lies below the neutral."}, "checks_against_measurements": ["On 24 measured vertical ionisation energies of transition metals' compounds (d⁰ and d¹⁰ halides and oxides, metallocenes and two carbonyls), ωB97M-V is off by a mean of 0.22 eV (2.3%), which passes the limit of 5% that was set beforehand, as do its trends. It had no case like this one, so this counts as unchecked.", "On 23 measured adiabatic ionisation energies of transition metals' compounds (small oxides, carbonyls, Cp compounds and three monofluorides), ωB97M-V is off by a mean of 0.22 eV (2.9%), which passes the limit of 5% that was set beforehand, as do its trends. It had no case like this one, so this counts as unchecked.", "On 36 measured adiabatic electron affinities of transition metals' compounds (mostly oxides and carbonyls, with only two halides), ωB97M-V is off by a mean of 0.20 eV (9.8%), which passes the limit of 12% that was set beforehand, as do its trends. It had no case like this one, so this counts as unchecked.", "On 14 measured vertical detachment energies (two thirds of them of metal halides' closed-shell anions), ωB97M-V is off by a mean of 0.13 eV (2.7%), but that is too few to judge. It gave no value for 1 more. Its mean signed error is -2.0%, and its largest is 0.22 eV. Its differences between related molecules are 17% off, and 5 of the 5 that are clearly not zero have the right sign. The other methods' mean errors are PBE0-D3(BJ) 11.1% on 14, r²SCAN-D4 15.0% on 14, B2GP-PLYP-D3(BJ) 5.4% on 14, CCSD(T) 1.2% on 14.", "On 16 measured thresholds of dissociative ionisation (of halomethanes, three hydrides and three carbonyls), ωB97M-V is off by a mean of 0.25 eV (2.1%), which passes the limit of 3% that was set beforehand, as do its trends. It had no case like this one, so this counts as unchecked.", "Vertical affinities and the other thresholds have no check of their own."], "check_of_the_search": "120 of these molecules, of up to 25 atoms, were drawn at random and calculated again from other starts, with twice the search. Of 63 main-group ones, 59 kept their ionisation energies and adiabatic affinity within 0.05 eV (about 0.5% of an ionisation energy), and in 1 a value changed by over 0.2 eV or only one search found the ion. Of 57 with a transition metal, 54 kept their ionisation energies and adiabatic affinity within 0.05 eV (about 0.5% of an ionisation energy), and in none a value changed by over 0.2 eV or only one search found the ion.", "check_in_a_second_code": "Psi4 1.11 repeated ωB97M-V's single points for 56 small molecules drawn at random, from its own first guess and with no search for the electronic state. Of 99 adiabatic ionisation energies and affinities, 88 agree within 0.02 eV (about 0.2% of an ionisation energy, or 1% of an affinity), and 9 differ by over 0.1 eV. In 8 of those Psi4's total energies are the higher, as they would be if it stopped in a higher state. The median difference is 0.3 meV. ", "doubts": ["One determinant may give only part of the spin–orbit lowering of the free Ta, so thresholds that produce it may be too high.", "One determinant may give only part of the spin–orbit lowering of the free Ta⁺, so thresholds that produce it may be too high.", "One determinant may give only part of the spin–orbit lowering of the free Ta⁻, so thresholds that produce it may be too high.", "Some of these results are doubtful; see the notes after them."], "ionisation": {"vertical_ionisation_energy": {"eV": {"ωB97M-V": 6.89, "PBE0-D3(BJ)": 6.73, "r²SCAN-D4": 6.6, "B2GP-PLYP-D3(BJ)": 6.73, "CCSD(T)": 6.92}, "agreement": "They agree on its sign, and span 0.32 eV (5% of ωB97M-V's).", "of_which_eV": {"spin–orbit": 0.08}}, "adiabatic_ionisation_energy": {"eV": {"ωB97M-V": 6.89, "PBE0-D3(BJ)": 6.74, "r²SCAN-D4": 6.64, "B2GP-PLYP-D3(BJ)": 6.77, "CCSD(T)": 6.97}, "agreement": "They agree on its sign, and span 0.33 eV (5% of ωB97M-V's).", "of_which_eV": {"zero-point": 0.01, "spin–orbit": 0.14}}, "the_ion's_relaxation_from_the_neutral's_structure_in_ωB97M-V_eV": -0.06, "the_orbital_that_is_emptied_in_ωB97M-V": {"percent_on": {"Ta 5d": 82, "Ta 6s": 16}, "rms_radius_Å": 1.4, "note": "One of the two states is a broken-symmetry singlet, which can make this orbital too local.", "without_that_electron_it_is_a": "singlet"}}, "attachment": {"vertical_electron_affinity": {"eV": {"ωB97M-V": 0.29, "PBE0-D3(BJ)": 0.45, "r²SCAN-D4": 0.52, "B2GP-PLYP-D3(BJ)": 0.11, "CCSD(T)": 0.35}, "agreement": "They agree on its sign, and span 0.41 eV (141% of ωB97M-V's).", "of_which_eV": {"spin–orbit": -0.15}}, "adiabatic_electron_affinity": {"eV": {"ωB97M-V": 0.41, "PBE0-D3(BJ)": 0.55, "r²SCAN-D4": 0.63, "B2GP-PLYP-D3(BJ)": 0.22, "CCSD(T)": 0.5}, "agreement": "They agree on its sign, and span 0.41 eV (100% of ωB97M-V's).", "of_which_eV": {"zero-point": 0.04, "spin–orbit": -0.15}}, "anion's_vertical_detachment_energy": {"eV": {"ωB97M-V": 0.51, "PBE0-D3(BJ)": 0.65, "r²SCAN-D4": 0.63, "B2GP-PLYP-D3(BJ)": 0.3, "CCSD(T)": 0.53}, "agreement": "They agree on its sign, and span 0.35 eV (69% of ωB97M-V's).", "of_which_eV": {"spin–orbit": -0.15}}, "the_ion's_relaxation_from_the_neutral's_structure_in_ωB97M-V_eV": -0.08, "the_extra_electron's_orbital_in_the_relaxed_anion_in_ωB97M-V": {"percent_on": {"Ta 5d": 100}, "rms_radius_Å": 1.4, "without_that_electron_it_is_a": "doublet"}}, "breaking": {"a_threshold_is": "The least energy that an electron has to bring, for two parts at rest in their lowest forms. An ion can appear later than that, since no barrier or rate of breaking is calculated, and attachment happens only at the molecule's resonances, which aren't calculated either. A negative threshold means that the step gives out energy. To break a bond into neutrals or an ion pair, an electron usually has to excite the molecule first, which can take several eV more than the energy given. Only the breaks that are listed were calculated, and another, such as one within a ligand or the loss of H2 or HX, may need less.", "breaks": [{"parts": [{"species": "Ta", "name": "tantalum atom", "spins": {"Ta": "quartet", "Ta⁺": "quintet", "Ta⁻": "quintet"}, "in_ωB97M-V_eV": {"adiabatic ionisation energy": 7.71, "adiabatic electron affinity": -0.22}}, {"species": "NtBu", "name": "tert-butylnitrene", "spins": {"NtBu": "triplet", "NtBu⁺": "doublet", "NtBu⁻": "doublet"}, "in_ωB97M-V_eV": {"adiabatic ionisation energy, to NtBu⁺ (rearranged)": 6.0, "adiabatic electron affinity": 0.28}, "notes": ["NtBu⁺ has 1 stretched or broken C–C bond (2.60 Å) and 1 new C–N contact at a bonding distance (1.42 Å)."]}], "thresholds": [{"bond dissociation energy at 0 K": "Ta(NtBu) → Ta + NtBu", "eV": {"ωB97M-V": 5.51, "PBE0-D3(BJ)": 5.68, "r²SCAN-D4": 5.71, "B2GP-PLYP-D3(BJ)": 6.04, "CCSD(T)": 5.91}, "agreement": "They agree on its sign, and span 0.53 eV (10% of ωB97M-V's).", "of_which_eV": {"zero-point": -0.1, "spin–orbit": -0.18}}, {"dissociative ionisation": "e⁻ + Ta(NtBu) → Ta⁺ + NtBu + 2 e⁻", "eV": {"ωB97M-V": 13.22, "PBE0-D3(BJ)": 13.08, "r²SCAN-D4": 12.97, "B2GP-PLYP-D3(BJ)": 13.65, "CCSD(T)": 13.55}, "agreement": "They agree on its sign, and span 0.68 eV (5% of ωB97M-V's).", "of_which_eV": {"zero-point": -0.1, "spin–orbit": 0.03}, "dissociation_energy_of_Ta(NtBu)⁺_into_these_in_ωB97M-V_eV": 6.34}, {"dissociative ionisation": "e⁻ + Ta(NtBu) → Ta + NtBu⁺ (rearranged) + 2 e⁻", "eV": {"ωB97M-V": 11.51, "PBE0-D3(BJ)": 11.61, "r²SCAN-D4": 11.62, "B2GP-PLYP-D3(BJ)": 12.04, "CCSD(T)": 12.06}, "agreement": "They agree on its sign, and span 0.55 eV (5% of ωB97M-V's).", "of_which_eV": {"zero-point": -0.1, "spin–orbit": -0.18}, "dissociation_energy_of_Ta(NtBu)⁺_into_these_in_ωB97M-V_eV": 4.63}, {"dissociative attachment": "e⁻ + Ta(NtBu) → Ta⁻ + NtBu", "eV": {"ωB97M-V": 5.73, "PBE0-D3(BJ)": 5.54, "r²SCAN-D4": 5.49, "B2GP-PLYP-D3(BJ)": 6.25, "CCSD(T)": 5.94}, "agreement": "They agree on its sign, and span 0.76 eV (13% of ωB97M-V's).", "of_which_eV": {"zero-point": -0.1, "spin–orbit": 0.14}, "dissociation_energy_of_Ta(NtBu)⁻_into_these_in_ωB97M-V_eV": 6.14}, {"dissociative attachment": "e⁻ + Ta(NtBu) → Ta + NtBu⁻", "eV": {"ωB97M-V": 5.23, "PBE0-D3(BJ)": 5.48, "r²SCAN-D4": 5.43, "B2GP-PLYP-D3(BJ)": 5.8, "CCSD(T)": 5.59}, "agreement": "They agree on its sign, and span 0.57 eV (11% of ωB97M-V's).", "of_which_eV": {"zero-point": -0.18, "spin–orbit": -0.18}, "dissociation_energy_of_Ta(NtBu)⁻_into_these_in_ωB97M-V_eV": 5.64}, {"ion pair": "e⁻ + Ta(NtBu) → Ta⁻ + NtBu⁺ (rearranged) + e⁻", "eV": {"ωB97M-V": 11.73, "PBE0-D3(BJ)": 11.46, "r²SCAN-D4": 11.4, "B2GP-PLYP-D3(BJ)": 12.25, "CCSD(T)": 12.08}, "agreement": "They agree on its sign, and span 0.85 eV (7% of ωB97M-V's).", "of_which_eV": {"zero-point": -0.1, "spin–orbit": 0.14}}]}], "notes": ["In ωB97M-V the lowest dissociative ionisation here is e⁻ + Ta(NtBu) → Ta + NtBu⁺ (rearranged) + 2 e⁻, at 11.51 eV. It's the lowest in the other methods too.", "Of the thresholds given, the lowest whose ion keeps its own bonds is e⁻ + Ta(NtBu) → Ta⁺ + NtBu + 2 e⁻, at 13.22 eV.", "In ωB97M-V the lowest dissociative attachment here is e⁻ + Ta(NtBu) → Ta + NtBu⁻, at 5.23 eV. It's the lowest in the other methods too."]}, "structures": [{"species": "Ta(NtBu)", "spin": "doublet", "⟨S²⟩_in_ωB97M-V": 0.77, "spins_relaxed": ["doublet", "quartet"], "starts_relaxed": {"by the learned potential": 50, "by DFT": 2}, "in_ωB97X-D3(BJ)": {"parts": [{"part": "Ta", "count": 1, "Hirshfeld_charge_e": 0.22, "Hirshfeld_spin": 1.04}, {"part": "NtBu", "count": 1, "distances_Å": {"Ta–N": 1.728}, "Hirshfeld_charge_e": -0.23, "Hirshfeld_spin": -0.04}], "zero_point_energy_eV": 3.455, "atoms_Å": "Ta 0.000 0.000 0.000; C 3.791 0.519 -0.942; C 2.605 1.487 -1.039; C 2.847 2.720 -0.158; C 2.375 1.908 -2.497; N 1.418 0.810 -0.564; H 3.940 0.198 0.101; H 4.716 1.002 -1.296; H 3.606 -0.377 -1.555; H 1.985 3.403 -0.209; H 2.987 2.420 0.892; H 3.746 3.264 -0.491; H 3.262 2.429 -2.894; H 2.178 1.025 -3.124; H 1.509 2.583 -2.569"}}, {"species": "Ta(NtBu)⁺", "spin": "singlet", "⟨S²⟩_in_ωB97M-V": 0.63, "spins_relaxed": ["singlet", "triplet"], "electronic_energies_of_other_low_spins_over_this_one_eV": {"triplet": {"ωB97M-V": 0.16, "PBE0-D3(BJ)": -0.03, "r²SCAN-D4": -0.06, "B2GP-PLYP-D3(BJ)": 0.09}}, "starts_relaxed": {"by the learned potential": 28, "by DFT": 4}, "in_ωB97X-D3(BJ)": {"parts": [{"part": "Ta", "count": 1, "Hirshfeld_charge_e": 0.94, "Hirshfeld_spin": 0.0}, {"part": "NtBu", "count": 1, "distances_Å": {"Ta–N": 1.696}, "Hirshfeld_charge_e": 0.06, "Hirshfeld_spin": 0.0}], "zero_point_energy_eV": 3.464, "atoms_Å": "Ta 0.000 0.000 0.000; C 2.775 1.396 2.358; C 1.400 1.984 2.024; C 0.506 2.070 3.266; C 1.522 3.341 1.322; N 0.751 1.066 1.084; H 3.293 2.062 3.064; H 2.678 0.406 2.828; H 3.397 1.306 1.454; H -0.490 2.459 3.009; H 0.396 1.084 3.741; H 0.964 2.753 3.996; H 2.006 4.059 2.001; H 2.136 3.262 0.412; H 0.532 3.738 1.053"}}, {"species": "Ta(NtBu)⁻", "spin": "triplet", "⟨S²⟩_in_ωB97M-V": 2.1, "spins_relaxed": ["singlet", "triplet", "quintet"], "electronic_energies_of_other_low_spins_over_this_one_eV": {"singlet": {"ωB97M-V": 0.35, "PBE0-D3(BJ)": 0.33, "r²SCAN-D4": 0.12, "B2GP-PLYP-D3(BJ)": 0.2, "note": "This is a mixture of spins (⟨S²⟩ is 1.01 in ωB97M-V), so the pure singlet's gap may differ much. It's probably about twice as large."}}, "starts_relaxed": {"by the learned potential": 32, "by DFT": 5}, "in_ωB97X-D3(BJ)": {"parts": [{"part": "Ta", "count": 1, "Hirshfeld_charge_e": -0.45, "Hirshfeld_spin": 2.02}, {"part": "NtBu", "count": 1, "distances_Å": {"Ta–N": 1.792}, "Hirshfeld_charge_e": -0.55, "Hirshfeld_spin": -0.02}], "zero_point_energy_eV": 3.416, "atoms_Å": "Ta 0.000 0.000 0.000; C 3.809 0.603 -1.106; C 2.625 1.582 -0.987; C 2.980 2.686 0.029; C 2.360 2.225 -2.362; N 1.460 0.881 -0.549; H 3.999 0.131 -0.128; H 4.732 1.112 -1.443; H 3.559 -0.196 -1.822; H 2.134 3.384 0.128; H 3.162 2.235 1.017; H 3.879 3.253 -0.277; H 3.242 2.780 -2.734; H 2.095 1.444 -3.091; H 1.507 2.919 -2.288"}}], "notes_on_the_results": {"doubts": ["ωB97M-V is 0.55 eV from CCSD(T) for e⁻ + Ta(NtBu) → Ta + NtBu⁺ (rearranged) + 2 e⁻ (and over 0.35 eV for 2 more thresholds), so the main value is unsure.", "CCSD(T) is unsure, since its triples move it by 0.77 eV for e⁻ + Ta(NtBu) → Ta⁺ + NtBu + 2 e⁻.", "The methods disagree on the spin of Ta(NtBu)⁺: the triplet is lower in PBE0-D3(BJ) and r²SCAN-D4, by up to 0.06 eV. The relaxed Ta(NtBu)⁺ is taken as the singlet in every method.", "In ωB97M-V, Ta(NtBu)⁺ is a mixture of spins (⟨S²⟩ is 0.63, against 0.00 for a pure singlet), and no energy is corrected for that.", "In the reference determinant of CCSD(T), Ta(NtBu)⁻ is a mixture of spins (⟨S²⟩ is 2.20, against 2.00 for a pure triplet), which makes CCSD(T) and B2GP-PLYP-D3(BJ) less sure.", "In ωB97M-V, Ta(NtBu)⁺ at the neutral's structure is a mixture of spins (⟨S²⟩ is 0.65, against 0.00 for a pure singlet), and no energy is corrected for that.", "In the reference determinant of CCSD(T), Ta(NtBu)⁻ at the neutral's structure is a mixture of spins (⟨S²⟩ is 2.18, against 2.00 for a pure triplet), which makes CCSD(T) and B2GP-PLYP-D3(BJ) less sure."]}, "run_times": ["search over shapes, conformers and spins, with the learned potential OrbMol-v2, 2 runs (14 to 15 atoms): 24 to 44 s each on 4 vCPUs (AMD EPYC).", "ωB97X-D3(BJ) relaxations of a neutral species, with its vibrations, and its single points in four functionals and with spin–orbit coupling, and its ions at that structure, its Hartree–Fock orbitals and its dipole in small fields, in PySCF (15 atoms): 1,740 s on 8 vCPUs (AMD EPYC).", "CCSD(T) in a quadruple-zeta basis, in PySCF, 6 runs (15 atoms): 2,338 to 6,624 s each on 16 vCPUs (AMD EPYC).", "search over the ions' shapes, conformers and spins, with the learned potential OrbMol-v2, 2 runs (14 to 15 atoms): 40 to 147 s each on 4 vCPUs (AMD EPYC).", "ωB97X-D3(BJ) relaxations of a cation, with its vibrations, and its single points in four functionals and with spin–orbit coupling, in PySCF (15 atoms): 1,003 s on 8 vCPUs (AMD EPYC).", "ωB97X-D3(BJ) relaxations of an anion, with its vibrations, and its single points in four functionals and with spin–orbit coupling, in PySCF (15 atoms): 1,563 s on 8 vCPUs (AMD EPYC).", "ωB97X-D3(BJ) relaxations of a neutral species, with its vibrations, and its single points in four functionals and with spin–orbit coupling, and its ions at that structure, its Hartree–Fock orbitals and its dipole in small fields, in PySCF, 2 runs (1 to 14 atoms): 184 to 732 s each on 4 vCPUs (AMD EPYC).", "CCSD(T) in a quadruple-zeta basis, in PySCF, 3 runs (1 atoms): 41 to 70 s each on 4 vCPUs (AMD EPYC).", "ωB97X-D3(BJ) relaxations of a cation, with its vibrations, and its single points in four functionals and with spin–orbit coupling, in PySCF, 2 runs (1 to 14 atoms): 76 to 588 s each on 4 vCPUs (AMD EPYC).", "ωB97X-D3(BJ) relaxations of an anion, with its vibrations, and its single points in four functionals and with spin–orbit coupling, in PySCF, 2 runs (1 to 14 atoms): 102 to 656 s each on 4 vCPUs (AMD EPYC).", "CCSD(T) in a quadruple-zeta basis, in PySCF, 6 runs (14 atoms): 559 to 909 s each on 8 vCPUs (AMD EPYC, Intel Xeon).", "a repeat of two charges' ωB97M-V single points, for the orbital between them, in PySCF (15 atoms): 134 s on 8 vCPUs (Intel Xeon)."]}